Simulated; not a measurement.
{"formula": "K2RaU2O7", "space_group": "I4/mmm", "property": "refractive index and optical absorption", "method": {"name": "r²SCAN+U by independent particles, moved to HSE06's gap, without excitons, local fields, phonons or spin–orbit coupling", "program": "dft", "known_error": "We have no test on magnets, and in our tests on 54 other crystals with direct gaps over 1.2 eV, it missed the refractive index measured below the gap by 3% on average."}, "notes": ["In a magnet one shift for all transitions is crude, and those within an ion's own shell, which colour many such crystals, are missing. With uranium, spin–orbit coupling could lower the edge by anything from almost nothing to about 1.2 eV, and no value from this spectrum is corrected for that. If p, d or f levels of uranium form a band edge, spin–orbit coupling mixes them, which can brighten a weak or forbidden transition, though not one that parity forbids, and can shrink the spread between polarisations. r²SCAN+U misplaces the f levels of uranium, so the transitions from or to them are unreliable.", "Spin–orbit coupling, which is left out, splits a partly filled f shell, and may change the gap and this spectrum markedly.", "The onsets share the error of HSE06's gap. We have no test on such magnets, and in our tests on four magnetic dioxides of actinides HSE06 missed the measured gap by 0.3 eV on average.", "The remaining notes are on the crystal's structure and ground state.", "Nearly all the compounds of Ra from which the hull is built are copies of like elements' compounds, so a missing competing phase is likelier than usual.", "The ground state's moments on uranium are the spins alone, without the orbital moments that spin–orbit coupling brings. The real moments on uranium, and their order, may be quite different, or they may vanish.", "In our tests on UO₂, CeO₂ and CeF₃, the gap in r²SCAN+U was about 1 to 3 eV too narrow (against the measured gaps in Chen and Kaltsoyannis, J. Phys. Chem. C 126, 11426, 2022; Lukens et al., Chemical Science, 2023; and Itoh et al., Journal of Luminescence, 2009).", "With spin–orbit coupling a gap in r²SCAN+U is usually too narrow, so it needn't be nearer the real one than the gap without.", "r²SCAN+U can choose the wrong magnetic order, or give one to a crystal that really has none."], "caution": "Some of these results are doubtful; see the notes after them.", "values": {"refractive_index_at_long_wavelengths": 1.91, "electronic_permittivity": 3.65, "refractive_index_at_589_nm": 1.95, "refractive_index_at_589_nm_by_polarisation": {"across c": 1.93, "along c": 1.98}, "birefringence_at_long_wavelengths": 0.047, "birefringence_at_589_nm": 0.046, "abbe_number": 33, "onset_of_direct_absorption_at_1_per_μm_eV": 4.95, "onset_above_band_gap_eV": 1.2, "onset_of_direct_absorption_at_10_per_μm_eV": 5.43, "direct_absorption_at_589_nm_per_μm": 0, "efficiency_of_an_ideal_solar_cell_0.5_μm_thick_by_direct_absorption_percent": 0.1}, "structure": {"cell": {"a": 4.393, "c": 22.238}, "sites": [["K", "4e", 0, 0, 0.1929], ["Ra", "2a", 0, 0, 0], ["U", "4e", 0, 0, 0.3998], ["O", "2b", 0, 0, 0.5], ["O", "4e", 0, 0, 0.3113], ["O", "8g", 0, 0.5, 0.0922]], "relaxed_in": "r²SCAN+U (U = 1 eV on uranium)", "starting_structure": "a guess, made by putting other elements into another crystal's structure, with its cell estimated from like compounds, by learned potentials and a fit to DFT's volumes"}, "ground_state": {"method": "r²SCAN+U", "program": "dft", "energy_above_hull_meV_per_atom": 0, "magnetic_order": "antiferromagnetic"}, "notes_on_the_results": {"notes": ["Every transition is moved up by 1.31 eV, which makes the least direct gap 3.79 eV, as in HSE06. The band gap in HSE06 is 3.76 eV, and without phonons nothing is absorbed between the two.", "The transition across r²SCAN+U's least direct gap is forbidden or nearly so: its Kane energy 2|p|²/m is under 0.01 eV. The first transition at that point whose mean Kane energy is 1 eV or more lies 1.68 eV higher.", "Direct absorption that is under 1 per μm, but can still matter in a thick piece, begins at the least direct gap of 3.79 eV.", "Some polarisation reaches 1 per μm at 4.17 eV, but from 4.20 to 4.93 eV none does, and only at 5.33 eV do they all. By axis, it is first reached at 4.17 eV across c and 5.33 eV along c. In between, the strongest absorption falls back to 0.08 per μm, at 4.32 eV.", "Up to 11 eV, the mean ε₂, smoothed by 0.1 eV, has peaks of 4.3 at 5.9 eV, 4.1 at 8.1 eV and 4.6 at 10.1 eV.", "A weaker band lies below the main absorption, and the onset at 1 per μm may be either's."]}, "run_times": {"this_property": ["HSE06 single point with band energies, 2 runs (24 atoms, 15 k-points, bands at 2 k-points, spin-polarised): 3.9 to 4.8 min each on 32 vCPUs (Intel Xeon).", "PBEsol+U single point, 2 runs (24 atoms, 9 k-points, spin-polarised): 34 s each on 4 vCPUs (Intel Xeon).", "PBEsol+U search for the lowest filling of the orbitals (24 atoms, 9 k-points, spin-polarised, light settings): 29 s on 4 vCPUs (Intel Xeon).", "r²SCAN+U single point with independent-particle optics, 2 runs (24 atoms, 100 k-points, spin-polarised): 59 s (1 k-point for the optics, 95 empty bands) and 18 min (143 empty bands, k·p interpolation between the k-points) on 16 vCPUs.", "Together these used 9.9 vCPU-hours."]}}